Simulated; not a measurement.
{"formula": "SrCa2LaCu", "space_group": "P4/mmm", "property": "optical response and colour of a metal", "method": {"name": "r²SCAN", "program": "dft", "known_error": "In our tests on 21 metals, its reflectance near 633 nm missed the measured one by 4 percentage points in the median, but by 19 to 28 in copper, TiN and AuAl₂, and in an earlier test by 38 in VN."}, "notes": ["The spectrum is that of independent particles, without local fields or spin–orbit coupling. The free electrons' damping isn't calculated, but taken as 0.1 eV. The transitions between bands are smeared by 0.1 eV, and their lifetimes, which would smooth peaks and dips, are left out.", "A reflectance is a flat surface's at normal incidence, and the colour is that of its mirror reflection in daylight. They and ε are means over polarisations. The film is free-standing and has that mean ε, and the sunlight is AM1.5G. The sphere is far smaller than the wavelength, and a value for a range is a mean over photon energy. The dip is the lowest clear local minimum from 390 to 750 nm, and its place is only rough.", "r²SCAN puts the filled d bands of Cu too high, so any transitions from them begin too low, in a true metal by some tenths of an eV. r²SCAN misplaces the f levels of La, so the transitions from or to them are unreliable.", "The lowest plasmon is taken as the first energy at which ε₁ rises through zero with an ε₂ under 2, or under 5 if that zero is sharp. The strongest peak of energy loss can lie far higher. Over 8 eV ε₁ often grazes zero, so the plasmon can be many eV wide, and another zero could have counted. Its energy hasn't been tested against measurement."], "structure": {"cell": {"a": 5.885, "c": 5.581}, "sites": [["Sr", "1a", 0, 0, 0], ["Ca", "2e", 0, 0.5, 0.5], ["La", "1c", 0.5, 0.5, 0], ["Cu", "1d", 0.5, 0.5, 0.5]], "relaxed_in": "r²SCAN", "starting_structure": "a calculated one from the Alexandria database"}, "values": {"unscreened_plasma_energy_of_free_electrons_eV": 2.73, "least_unscreened_plasma_energy_over_polarisations_eV": 2.47, "polarisation_of_plasmon_and_onset": "along c", "lowest_plasmon_eV": 9.25, "interband_onset_eV": null, "reflectance_percent": {"450 nm": 55, "550 nm": 65, "633 nm": 64, "650 nm": 65}, "permittivity_at_633_nm": {"ε1": -7.8, "ε2": 9.6}, "dip_in_reflectance": {"wavelength_nm": 420, "reflectance_percent": 43}, "interband_ε2": {"0.5 eV": 66, "0.75 eV": 31, "1 eV": 26, "1.25 eV": 25, "1.5 eV": 21, "2 eV": 9.4, "3 eV": 4.4, "5 eV": 3.1}, "plasmonic_quality_−ε1/ε2_at_633_nm": 0.82, "colour_CIELAB": {"L*": 84, "a*": -6, "b*": 9, "C*": 10}, "sunlight_absorbed_by_an_opaque_piece_percent": 37, "daylight_through_a_10_nm_film_percent": 45, "width_of_hyperbolic_range_eV": 0.0, "absorption_of_a_small_sphere_in_water_um2_per_um3": {"400 to 700 nm": 47, "700 to 1350 nm": 6.4}, "mean_interband_ε2_from_800_to_2500_nm": 30}, "ground_state": {"method": "r²SCAN", "program": "dft", "energy_above_hull_meV_per_atom": 92, "magnetic_order": "none"}, "notes_on_the_results": {"notes": ["The free electrons' plasma energy is 2.73 eV (2.5 across c and 3.2 along c). The plasmon is given for light polarised along c, where the crystal conducts best. That polarisation's ε₁ first rises through zero at 0.62 eV, but with an ε₂ of 37 that is too damped to count as a plasmon. The lowest zero that is sharp, or has little loss, is the plasmon at 9.25 eV. By axis, the lowest plasmons are: 3.77 eV (a zero at 0.30 eV is too damped) across c and none under 8 eV (a zero at 0.62 eV is too damped) along c.", "Up to 8 eV, the mean ε₂ of the transitions between bands has a local peak of 3.3 at 5.2 eV. For light polarised along c, the ε₂ of the transitions between bands is already over 1 at 0.3 eV, the lowest energy that is looked at, so no onset is given. A clear window, in which it stays under 1 just above the plasmon, is looked for only where the plasmon lies under 5 eV.", "Between 0.5 and 5 eV, a small sphere of it in water absorbs with its most prominent peak at 3.31 eV, where its cross-section for each volume is 97 μm² per μm³ and ε is −2.1 + 2.6i for the polarisation that absorbs most. The sphere's plasmon needs ε₁ near −3.5 and a small ε₂.", "From 4.15 eV to 5.28 eV, ε₁ is negative for one polarisation and positive for another, and that is the widest of several such stretches. But to count as hyperbolic it has to be larger in size than ε₂ in both, and no such range is 0.05 eV wide. Within that stretch it comes nearest at 4.56 eV, where ε is 1.1 + 2.5i across c and −1.3 + 2.9i along c."]}, "run_times": {"this_property": ["r²SCAN single point with independent-particle optics (5 atoms, 320 k-points, 80-point k-mesh for the optics, 110 bands, k·p interpolation between the k-points): 48 s on 4 vCPUs (Intel Xeon)."]}}